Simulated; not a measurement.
{"formula": "BaTa2F11", "space_group": "Ibam", "property": "Bader charges", "method": {"name": "r²SCAN, with Bader's analysis of the density", "program": "our DFT code", "known_error": "In our tests on over 100 crystals, our DFT code's and VASP's mean charges of an element differed by 0.01 e in the median, and by about 0.3 e at most, in perchlorates, where our DFT code's match a calculation with all the electrons."}, "notes": ["A Bader charge is not an oxidation state: in a salt it's usually smaller, and in an alloy it also counts how the atoms share the space.", "Our own script averages the atoms' charges, and gives any maximum of the density on a bond between two like atoms of a non-metal or metalloid to those atoms.", "Electrons between the atoms, as in an electride, count as an atom's unless the density has a maximum there.", "The values leave out spin–orbit coupling.", "The remaining notes are on the crystal's structure and ground state.", "Without a U, r²SCAN can turn an insulating oxide or halide with moments into a metal.", "r²SCAN can give a metal moments that are too large, or that the real one lacks, and can choose the wrong order."], "caution": "The crystal's structure or ground state is in some doubt; see the notes after the results.", "values": {"mean_charges_e": {"Ba": 1.8, "Ta": 3.09, "F": -0.73}, "mean_basin_volumes_Å3": {"Ba": 24.5, "Ta": 9.7, "F": 14.9}}, "structure": {"cell": {"a": 7.677, "b": 10.112, "c": 12.161}, "sites": [["Ba", "4a", 0, 0, 0.25], ["Ta", "8j", 0.1288, 0.3211, 0], ["F", "4d", 0.5, 0, 0], ["F", "8j", 0.1387, 0.7165, 0], ["F", "16k", 0.0943, 0.197, 0.1199], ["F", "16k", 0.2472, 0.0765, 0.3897]], "relaxed_in": "r²SCAN", "starting_structure": "a calculated one from the Alexandria database"}, "ground_state": {"method": "r²SCAN", "program": "our DFT code", "energy_above_hull_meV_per_atom": 81, "magnetic_order": "ferromagnetic", "kind_of_order_is_decided_in_this_method": false}, "notes_on_the_results": {"notes": ["The basins leave out 12% of the cell, where the density is under 0.001 electrons per bohr³.", "The remaining notes are on the crystal's structure and ground state.", "The magnetic order is undecided, since the lowest states are too close to rank with confidence."]}, "run_times": {"this_property": ["Our DFT code, r²SCAN single point with Bader charges (28 atoms, 240 k-points, spin-polarised): 71 s on 16 vCPUs (AMD EPYC)."]}}